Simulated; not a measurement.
{"formula": "W2MoS6", "space_group": "P3m1", "property": "effective masses", "method": {"name": "r²SCAN+rVV10 without spin–orbit coupling or phonons, as the bare bands' conductivity masses, averaged over each edge's carriers at 300 K", "program": "The DFT code and BoltzTraP2 26.3.1", "known_error": "In our tests against HSE06 with spin–orbit coupling, r²SCAN's mean masses were 8% off for the electrons of 12 semiconductors and 13% off for the holes of nine, which were mostly too light."}, "notes": ["A carrier's mass is the harmonic mean over directions.", "The distance to the next band is the least at one k-point, among the states within 0.1 eV of the edge.", "Spin–orbit coupling on its heavy atoms can change the masses markedly.", "Values are capped at 50 mₑ. A heavier mass is only rough, and the interpolation's noise can make it far too light."], "caution": "The crystal's structure or ground state is in some doubt; see the notes after the results.", "structure": {"cell": {"a": 3.17, "c": 19.295}, "sites": [["W", "1a", 0, 0, 0], ["W", "1b", "1/3", "2/3", 0.3237], ["Mo", "1a", 0, 0, 0.6467], ["S", "1a", 0, 0, 0.2427], ["S", "1a", 0, 0, 0.4047], ["S", "1b", "1/3", "2/3", 0.081], ["S", "1b", "1/3", "2/3", 0.566], ["S", "1b", "1/3", "2/3", 0.7274], ["S", "1b", "1/3", "2/3", 0.919]], "relaxed_in": "r²SCAN+rVV10", "starting_structure": "a calculated one from the Alexandria database"}, "values": {"electron_mass_mₑ": 0.72, "electron_masses_by_direction_mₑ": {"in the ab plane": 0.48, "along c": "over 50"}, "electron_density_of_states_mass_mₑ": 1.6, "effective_density_of_conduction_states_at_300_K_per_cm3": 5.2e+19, "conduction_bottom_at": "K", "distance_to_the_next_conduction_band_eV": 0.37, "hole_mass_mₑ": 0.9, "hole_masses_by_direction_mₑ": {"in the ab plane": 0.73, "along c": 1.7}, "hole_density_of_states_mass_mₑ": 0.84, "effective_density_of_valence_states_at_300_K_per_cm3": 1.9e+19, "valence_top_at": "A", "distance_to_the_next_valence_band_eV": 0.21}, "ground_state": {"method": "r²SCAN+rVV10", "program": "dft", "energy_above_hull_meV_per_atom": 8, "magnetic_order": "none"}, "notes_on_the_results": {"notes": ["Electrons, whose edge lies at K: 0.48 mₑ in the ab plane and 53 along c, with a harmonic mean of 0.72. Their density-of-states mass, with all bands and valleys, is 1.62 mₑ. At the edge's own wavevector, the next band lies 0.37 eV higher. Among the states within 0.1 eV of the edge, that vertical distance is no smaller.", "The remaining notes are on the crystal's structure and ground state.", "At its size, the gap in r²SCAN+rVV10 is typically 20 to 40% too narrow, by our tests, and can be under half the real one."]}, "run_times": {"this_property": ["r²SCAN+rVV10 single point with band energies (9 atoms, 98 k-points, bands at 48 k-points): 21 s on 4 vCPUs (AMD EPYC).", "r²SCAN+rVV10 single point with band energies, 4 runs (9 atoms, 98 k-points): from 10 s to 14 s (both of those: bands at 320 k-points) on 16 vCPUs (AMD EPYC), summing to 49 s.", "BoltzTraP2, band interpolation and Boltzmann transport (9 atoms, 5 bands, 429 irreducible k-points): 7 s on 4 vCPUs (Intel Xeon).", "Together these used 15 vCPU-minutes."]}}